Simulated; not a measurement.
{"subject": "Segregation of Sb in place of Si to the coherent interface of C54 TiSi2(001) with O-terminated α-quartz SiO2(0001)", "series": ["Guests in place of Si at the coherent interface of C54 TiSi2(001) with O-terminated α-quartz SiO2(0001), in which the guest changes", "Sb in place of Si at the interfaces of TiSi2 (C54), in which the other material or the faces that meet changes"], "method": "Plane-wave PAW r²SCAN, at a cutoff of 540 eV, with no spin–orbit coupling, zero-point energy or entropy. The periodic cell has 108 sites and one guest for every 0.59 nm² of the interface, 8.2 Å from its images. Its size is fixed, and its second interface, whose atoms are held, is 12.8 Å away across the TiSi2. The learned potential PET-MAD proposed forms at the interface from 64 starts. r²SCAN relaxed 7 of those forms, mostly the likeliest to be lowest. The perfect crystal, in a cell of 96 sites, was searched likewise. Throughout, the perfect crystal included, the guest replaces one Si atom. It may prefer another sort of site, which isn't compared here. A guest beside a vacancy wasn't tried, and a large one may lie lower there. Nor was it tried on the sites of the SiO2 or inside that, where it may lie lower. Relaxations ran to 0.015 eV/Å, looser than the program's default, on 6 k-points with a Gaussian smearing of 0.25 eV. Each energy is a single point on 41 k-points, at a smearing of 0.15 eV, with a search for lower electronic states, extrapolated to no smearing. In those the program solves a few k-points and interpolates to the rest, which isn't its default, and the search's trials take a coarser mesh. The other cells' meshes are about as dense. The other methods are such single points on r²SCAN's lowest structures, scaled to their own volume of TiSi2: PBEsol (510 eV, lengths × 0.996) and RPBE (510 eV, lengths × 1.0114). Neighbours are an element's atoms up to 1.25 times as far as its nearest. A Bader charge is left out where the program warned that the basins are ill-defined. A segregation energy is a form's energy less that of the guest's lowest form in the perfect crystal, so a negative one means that the interface binds it. Whether the guest would dissolve or precipitate isn't tested.", "known_errors": "In our tests on 6 cases at interfaces, twice the area moved the lowest segregation energy by 0.04 eV on average (8% of the mean size, and at most 0.11 eV), and the change in the work of separation by 0.07 eV on average (8% of the mean size, and at most 0.18 eV). Harder searches on other potentials found a form over 0.05 eV lower, in the bulk or at the interface, in none of 20 random cases, and on the faces in 4 of 20. None of those tests had a compound wire or SiO2. ", "lab_check": "Too few measurements could be compared to pass or fail our segregation energies at interfaces. Against the only one, a loosely measured enthalpy at Al's interface with Al₂O₃, r²SCAN bound the guest too weakly, by 57% of the measured size.", "clean_interface": {"method": "r²SCAN", "surface_cells_of_wire_and_partner": [1, 1], "angle_between_their_shortest_lattice_vectors_deg": 0.1, "wire_strain_percent": 0, "partner_principal_strains_percent": [-2.9, -3.4], "wire_thickness_A": 12.8, "partner_thickness_A": 11.4, "wire_atoms_in_a_full_layer": 9, "wire_atoms_added_at_the_interface": -6, "wires_outer_layers": [{"atoms": 3, "spacing_from_the_partners_first_layer_A": 0.36}, {"atoms": 9, "spacing_from_the_partners_first_layer_A": 2.23}], "pairs_across_the_interface": {"Si-O": {"shortest_A": 1.65, "within_2.12_A": {"pairs_per_nm2": 6.8, "mean_A": 1.7}}, "Si-Si": {"shortest_A": 2.88}, "Ti-O": {"shortest_A": 1.94, "within_2.71_A": {"pairs_per_nm2": 11.9, "mean_A": 2.22}}, "Ti-Si": {"shortest_A": 2.91, "within_3.25_A": {"pairs_per_nm2": 3.4, "mean_A": 3.07}}}, "work_of_separation_J_m2": 6.42, "parted_face": "The faces keep the interface's own arrangement or number of atoms, so they aren't both perfect.", "work_of_adhesion_against_a_perfect_face_J_m2": 6.09, "work_of_parting_one_layer_within_the_wire_J_m2": 3.26, "bonds_that_the_partners_bare_face_formed_A": {"O-O": [1.61, 1.61, 1.61]}, "found_by": "learned potentials' searches over translations and the number of the wire's formula units, with the lowest forms relaxed in r²SCAN. The orientation and termination were chosen, and the interface was kept sharp."}, "in_the_perfect_crystal": [{"form": "in place of Si", "r²SCAN": {"site_without_the_guest": {"neighbours": "5 Si at a mean 2.66 Å and 5 Ti at a mean 2.67 Å", "Voronoi_volume_A3": 13.9}, "guest_to_neighbours_A": {"Ti": [2.62, 2.62, 2.77, 2.77, 2.83], "Si": [2.68, 2.68, 2.79, 2.89, 2.9, 3.21, 3.21, 3.21, 3.21]}, "guest_Voronoi_volume_A3": 15.3, "largest_move_of_the_host_A": 0.17, "guest_Bader_charge_e": -0.59}}], "at_the_interface": [{"form": "in place of Si, 1.4 Å from the plane (the roomiest site)", "such_places_per_nm2": 1.7, "r²SCAN": {"site_without_the_guest": {"neighbours": "4 Si at a mean 2.64 Å and 4 Ti at a mean 2.71 Å", "Voronoi_volume_A3": 18.2}, "guest_off_that_site_A": 0.56, "guest_to_neighbours_A": {"Si": [2.77, 2.82, 2.88, 2.91, 3.44], "Ti": [2.83, 2.86, 2.86, 2.89], "O": [3.26, 3.51, 3.56, 3.62, 3.83, 3.92]}, "guest_Voronoi_volume_A3": 20.5, "largest_move_of_the_host_A": 0.14, "guest_Bader_charge_e": -0.47, "segregation_energy_eV": -1.07}}, {"form": "in place of Si, 1.4 Å from the plane", "such_places_per_nm2": 1.7, "r²SCAN": {"site_without_the_guest": {"neighbours": "4 Si at a mean 2.55 Å, 4 Ti at a mean 2.72 Å and 4 O at a mean 3.54 Å", "Voronoi_volume_A3": 15.7}, "guest_off_that_site_A": 0.42, "guest_to_neighbours_A": {"Si": [2.65, 2.79, 2.85, 2.9, 2.9], "Ti": [2.76, 2.76, 2.8, 2.92], "O": [3.11, 3.37, 3.48, 3.67]}, "guest_Voronoi_volume_A3": 18.6, "largest_move_of_the_host_A": 0.39, "guest_Bader_charge_e": -0.6, "segregation_energy_eV": -0.49}}, {"form": "in place of Si, 1.3 Å from the plane", "such_places_per_nm2": 1.7, "r²SCAN": {"site_without_the_guest": {"neighbours": "4 Si at a mean 2.55 Å and 4 Ti at a mean 2.76 Å", "Voronoi_volume_A3": 15.9}, "guest_to_neighbours_A": {"Si": [2.5, 2.78, 2.84, 2.91, 3.02], "Ti": [2.73, 2.84, 2.85, 2.94], "O": [3.27, 3.38, 3.56, 3.67, 3.7, 3.89]}, "guest_Voronoi_volume_A3": 18.5, "largest_move_of_the_host_A": 0.37, "guest_Bader_charge_e": -0.58, "segregation_energy_eV": -0.38}}, {"form": "in place of Si, 1.4 Å from the plane", "such_places_per_nm2": 1.7, "r²SCAN": {"site_without_the_guest": {"neighbours": "4 Si at a mean 2.52 Å and 4 Ti at a mean 2.73 Å", "Voronoi_volume_A3": 15.5}, "guest_to_neighbours_A": {"Si": [2.54, 2.76, 2.8, 2.83, 2.95], "Ti": [2.71, 2.77, 2.84, 2.88], "O": [3.25, 3.41, 3.48, 3.5]}, "guest_Voronoi_volume_A3": 18.1, "largest_move_of_the_host_A": 0.43, "guest_Bader_charge_e": -0.6, "segregation_energy_eV": -0.17}}, {"form": "in place of Si, 3.4 Å from the plane", "such_places_per_nm2": 1.7, "r²SCAN": {"site_without_the_guest": {"neighbours": "6 Si at a mean 2.74 Å and 5 Ti at a mean 2.68 Å", "Voronoi_volume_A3": 14.2}, "guest_to_neighbours_A": {"Ti": [2.7, 2.74, 2.74, 2.76, 2.77], "Si": [2.75, 2.75, 2.8, 2.88, 2.88, 3.12, 3.25, 3.29, 3.32]}, "guest_Voronoi_volume_A3": 15.8, "largest_move_of_the_host_A": 0.32, "segregation_energy_eV": -0.09}}, {"form": "in place of Si, 1.5 Å from the plane", "such_places_per_nm2": 1.7, "r²SCAN": {"site_without_the_guest": {"neighbours": "5 Ti at a mean 2.60 Å, 4 Si at a mean 2.67 Å and 4 O at a mean 3.49 Å", "Voronoi_volume_A3": 14.4}, "guest_to_neighbours_A": {"Ti": [2.53, 2.63, 2.69, 2.81, 2.86], "Si": [2.72, 2.74, 2.82, 2.98, 3.2, 3.35], "O": [3.02, 3.31, 3.6, 3.61]}, "guest_Voronoi_volume_A3": 16.3, "largest_move_of_the_host_A": 0.24, "guest_Bader_charge_e": -0.64, "segregation_energy_eV": -0.03}}], "lowest_form": {"segregation_energy_eV": {"r²SCAN": -1.07, "PBEsol": -1.06, "RPBE": -0.97}, "agreement": "The methods agree on the sign. In r²SCAN, PBEsol and RPBE the interface binds the guest. They span 0.10 eV, or 9% of the largest."}, "cohesion": {"method": "The cell is parted between its two materials by 13 Å of vacuum, with a dipole correction, and relaxed. The change in the work of separation is the guest's energy on the faces less that in its lowest form at the interface (Rice and Wang's measure), so a positive one strengthens it and a negative one embrittles it. This is ideal brittle parting, with no plasticity, and it matters only as far as the guest gathers there. r²SCAN relaxed 4 of the potential's forms on the faces. The two materials stay joined at the cell's second interface.", "lab_check": "This sort missed its lab check, of the sign of a guest's effect on adhesion. With the guest in the lowest form that counted on either face, r²SCAN (in some cases r²SCAN+rVV10) had the right sign in 12 of 13 cases where it lowers a measured adhesion, and in 6 of 11 where it raises one (3 of 11 before we found values on oxides' faces unsound, and stopped counting them). With the guest kept on the wire's face those were 9 of 13 and 9 of 11. Most of the measurements are loose, and a bare face can be far more reactive than a real one.", "doubts": ["The bare oxygen-rich face is far more reactive than a real one, and the lowest way of pairing its oxygens wasn't searched for.", "Some of these results are doubtful; see the notes after them."], "with_the_guest_on_the_face_of_the_wire": {"form": "in place of Si, 0.1 Å beyond the outermost plane of the face of TiSi2", "r²SCAN": {"site_without_the_guest": {"neighbours": "2 Si at a mean 2.34 Å and 3 Ti at a mean 2.96 Å"}, "guest_to_neighbours_A": {"Si": [2.6, 2.62], "Ti": [2.92, 3.1, 3.54]}, "largest_move_of_the_host_A": 0.26, "guest_Bader_charge_e": -0.54, "change_in_work_function_eV": -0.23, "segregation_energy_eV": -1.98}, "change_in_work_of_separation_eV_per_guest": {"r²SCAN": -0.91, "PBEsol": -0.82, "RPBE": -0.94}, "at_this_coverage": {"r²SCAN": {"J_m2": -0.25, "percent_of_the_clean_work": -3.9}}, "agreement": "The methods agree on the sign. In r²SCAN, PBEsol and RPBE it lowers the work of this parting, which may not be the easiest. They span 0.12 eV, or 13% of the largest."}, "with_the_guest_on_the_face_of_the_other_material": "No value is given. That parting may be the easier one.", "notes_on_the_results": {"doubts": ["In r²SCAN, on the faces, the cell without the guest is magnetic, which may be an artefact.", "The clean TiSi2 parts more easily within itself, so this isn't where the joint would break, and its own atoms may also gain by staying on the other face.", "So its faces are metastable, and the value of a guest that disturbs them is unsure by up to about 1.6 eV."]}}, "structure": {"about": "The lowest form at the interface, relaxed in r²SCAN, in Å, from the guest outwards. The interface is normal to z.", "cell": [[7.115, 4.132, 0.0], [-7.158, 4.132, 0.0], [-1.769, 0.437, 24.259]], "atoms": "Sb 0.00 0.00 0.00; Si 0.02 -2.73 -0.47; Si 2.38 1.38 -0.58; Ti 2.41 -1.43 -0.37; Ti -2.46 -1.38 -0.43; Ti 0.07 2.85 -0.28; Si -2.46 1.43 -0.48; Ti -1.17 0.71 -2.54; Si 1.16 -0.68 -2.58; O 0.40 2.74 1.73; Si -1.14 -2.00 -2.55; O -2.38 -1.72 1.92; Si 1.19 2.13 -2.57; O 2.31 0.85 2.56; Si -1.38 -3.05 1.33; O 2.66 -1.69 1.79; Ti 2.39 2.49 1.53; O -0.68 -0.58 3.73; O -2.71 0.77 2.73; Si -2.19 -0.67 3.22; Si 2.66 -0.61 3.07; Si -3.76 0.93 1.43; O -0.61 -3.42 2.74; Ti 1.20 -3.40 -2.60; Si -3.58 -0.66 -2.58; Ti 3.61 0.71 -2.59; Si 0.12 3.48 3.15; O 1.72 -1.25 4.23; Si 4.73 -0.09 -0.38; Si -4.79 -0.01 -0.47; Si 3.62 -2.01 -2.58; Si -1.22 -0.67 -4.70; Ti 1.19 0.73 -4.70; Si 0.27 -1.11 4.92; O -0.68 2.68 4.29; Si -1.16 2.12 -4.69; Si 1.24 -2.01 -4.72; O -3.11 -1.28 4.40; O 4.14 -0.61 3.72; Si 3.54 -0.67 -4.72; Si 1.14 3.46 -4.71; Ti -3.58 0.72 -4.71; O -0.23 -2.52 5.52; O 2.00 1.66 5.55; Si -2.14 2.96 4.94; O 0.24 -0.09 6.17; Si 3.59 2.14 -4.71; O -2.71 1.60 5.57; Si 5.94 -0.69 -2.54; O -5.48 -0.49 3.76; Si -4.59 -1.07 5.00; Ti 0.01 -1.33 -6.83; Si 1.13 1.10 6.80; Si -0.04 1.41 -6.85; Si -2.33 0.05 -6.83; Si 2.42 0.05 -6.84; Si -1.15 -3.04 6.76; Ti 5.94 0.72 -4.69; O -4.60 -0.03 6.23; Si 2.36 -2.72 -6.86; O 0.17 2.22 7.42; Ti 2.37 2.81 -6.83; Si -3.61 1.10 6.82; O -2.11 -1.90 7.36; O 5.06 -0.10 6.15; O 2.62 -1.86 7.41; O 2.13 0.60 7.97; O -2.65 0.55 7.99; Si 4.73 1.41 -6.85; Ti 4.77 -1.33 -6.83; O -0.20 -3.55 7.96; Si -2.09 -0.84 8.58; Si -0.01 0.07 -8.97; Si 2.67 -0.78 8.61; O -0.59 -0.65 9.13; Si 0.27 3.33 8.60; Si 2.37 1.38 -8.94; Si 0.01 -2.75 -8.94; Si -2.39 1.38 -8.94; Ti -2.37 -1.32 -9.02; Ti 2.39 -1.32 -9.03; Ti -0.01 2.81 -9.02; Si 7.18 0.06 -6.83; O 4.18 -0.62 9.14; O 1.79 -1.25 9.87; Si 4.75 0.07 -8.97; Si -4.76 0.07 -8.98; O -0.61 2.89 9.88; O -2.97 -1.32 9.84; Si 0.27 -1.14 10.41; O -5.34 -0.66 9.13; Si -2.12 3.00 10.41; Si -0.97 -2.03 -10.97; Si 1.14 -0.51 -11.16; Si 1.39 2.10 -10.97; O -0.18 -2.51 11.10; Si -4.47 -1.17 10.40; O 2.17 1.61 11.10; Ti -1.16 0.68 -11.39; O -2.58 1.63 11.10; O 0.16 0.00 11.58; Si -3.60 -0.52 -11.17; Si 3.80 -2.04 -10.98; Ti 3.59 0.67 -11.38; Ti 1.24 -3.46 -11.38; O -4.57 -0.02 11.58; O 4.93 0.01 11.60; Si 5.90 -0.52 -11.16"}, "run_times": ["relaxations with the learned potential PET-MAD, which propose the guest's sites, 3 runs (96 to 108 atoms): 73 to 294 s each on 16 vCPUs (AMD EPYC, Intel Xeon).", "r²SCAN relaxation, 19 runs (96 to 108 atoms): 93 to 2,496 s each on 8 vCPUs (AMD EPYC, Intel Xeon).", "r²SCAN single point, with a search for lower electronic states, in the DFT code, 9 runs (96 to 108 atoms): 337 to 1,475 s each on 8 vCPUs (AMD EPYC, Intel Xeon).", "PBEsol stresses of the perfect crystal, for its lattice, in the DFT code (6 atoms): 76 s on 16 vCPUs (AMD EPYC).", "PBEsol single point, with a search for lower electronic states, in the DFT code, 4 runs (96 to 108 atoms): 206 to 657 s each on 8 vCPUs (AMD EPYC, Intel Xeon).", "RPBE stresses of the perfect crystal, for its lattice, in the DFT code (6 atoms): 59 s on 16 vCPUs (AMD EPYC).", "RPBE single point, with a search for lower electronic states, in the DFT code, 4 runs (96 to 108 atoms): 172 to 433 s each on 8 vCPUs (AMD EPYC, Intel Xeon).", "r²SCAN single point, with a search for lower electronic states, in the DFT code (108 atoms): 41 s on one H200.", "r²SCAN single point, with a search for lower electronic states, in the DFT code, 2 runs (108 atoms): 1,374 to 1,711 s each on 16 vCPUs (Intel Xeon).", "PBEsol single point, with a search for lower electronic states, in the DFT code, 2 runs (108 atoms): 263 to 460 s each on 16 vCPUs (AMD EPYC, Intel Xeon).", "PBEsol single point, with a search for lower electronic states, in the DFT code (108 atoms): 22 s on one H200.", "RPBE single point, with a search for lower electronic states, in the DFT code (108 atoms): 30 s on one H100.", "RPBE single point, with a search for lower electronic states, in the DFT code (108 atoms): 28 s on one H200.", "RPBE single point, with a search for lower electronic states, in the DFT code (108 atoms): 215 s on 16 vCPUs (AMD EPYC)."]}